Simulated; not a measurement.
{"formula": "LaPd5Au2", "space_group": "I4/mmm", "property": "electric field gradients and quadrupole couplings", "method": {"name": "r²SCAN", "program": "our DFT code", "known_error": "These runs use's own PAW data, which differ from the ground state's."}, "notes": ["The gradients are for atoms at rest. Vzz is the tensor's principal value of largest size. A coupling is the size of eQVzz/h, for the isotope's tabulated quadrupole moment Q (Stone, IAEA, INDC(NDS)-0833, 2021). A site's number counts its element's sites in the structure's order.", "Spin–orbit coupling is left out, which can move the gradients at and beside Au. In our tests it moved some heavy elements' by next to nothing, and Bi's in Bi₂Se₃ by over half."], "caution": "Some of these results are doubtful; see the notes after them.", "values": {"sites": {"La": {"Vzz_1e21_V_per_m2": 1.65, "asymmetry": 0.0, "isotope": "139La", "quadrupole_coupling_size_MHz": 8.19, "highest_NQR_line_MHz": 1.76}, "Pd1": {"Vzz_1e21_V_per_m2": -11.6, "asymmetry": 0.0, "isotope": "105Pd", "quadrupole_coupling_size_MHz": 186, "highest_NQR_line_MHz": 55.7}, "Pd2": {"Vzz_1e21_V_per_m2": -6.67, "asymmetry": 0.15, "isotope": "105Pd", "quadrupole_coupling_size_MHz": 106, "highest_NQR_line_MHz": 31.8}, "Au": {"Vzz_1e21_V_per_m2": -0.37, "asymmetry": 0.0, "Vzz_axis": "along c", "isotope": "197Au", "quadrupole_coupling_size_MHz": 4.89, "highest_NQR_line_MHz": 2.44}}}, "structure": {"cell": {"a": 4.234, "c": 15.538}, "sites": [["La", "2a", 0, 0, 0], ["Pd", "2b", 0, 0, 0.5], ["Pd", "8g", 0, 0.5, 0.1309], ["Au", "4e", 0, 0, 0.2521]], "relaxed_in": "r²SCAN", "starting_structure": "a calculated one from the Alexandria database"}, "ground_state": {"method": "r²SCAN", "program": "our DFT code", "energy_above_hull_meV_per_atom": 53, "magnetic_order": "none"}, "notes_on_the_results": {"notes": ["By Löwdin's projections in our DFT code, Au's d orbitals hold 9.75 electrons, and dxy + dx²−y² − (dxz + dyz)/2 − dz² is +0.01, with z along the axis of Vzz. These counts move charge from anions to cations, so they compare only between sites with like neighbours, and to about 0.03 electron. A positive imbalance makes Vzz more positive, but uneven p orbitals, which aren't counted, often outweigh it.", "The gradient at Pd1 and Pd2 is what is left of large parts that cancel. In our repeats of gradients over 0.3 × 10²¹ V/m² that passed our other checks, our DFT code's and VASP's sizes differed by over a quarter at 3 of 36 sites of Pd.", "The gradient at Au is less sure than the known error says. Those of linear gold(I) were 11 to 38% too small, and those of square-planar gold(III) up to 1.9 mm/s off, most of all where the measured one is near zero.", "At La, Pd1 and Pd2, a coarser mesh of k-points may change the gradient by up to a quarter, or by 0.04 × 10²¹ V/m² where it is small."]}, "run_times": {"this_property": ["Our DFT code, r²SCAN single point with electric field gradients (8 atoms, 3,087 k-points): 2.4 min on 4 vCPUs (Intel Xeon).", "Our DFT code, r²SCAN single point with electric field gradients on a coarser k-mesh as a check (8 atoms, 1,600 k-points): 47 s on 4 vCPUs (Intel Xeon).", "Our DFT code, r²SCAN single point (8 atoms, 800 k-points): 27 s on 4 vCPUs (AMD EPYC).", "Together these used 15 vCPU-minutes."]}}